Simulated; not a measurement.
{"series": "Zn in place of Ti at the grain boundaries of TiSi2 (C54)", "what_changes": "the boundary", "about": "These values are gathered from the members' own records, and the series may have further members that aren't given here. A pair of members is compared in the methods that have both. The methods disagree on it if two put it in opposite orders, each by more than any stated margin, and it's otherwise too close to tell if one is within that margin. Signs are counted likewise. A percentage is null where the mean size is within the margin. Agreement between methods doesn't show that they're right.", "quantities": [{"quantity": "segregation energy, in eV: the guest's lowest form at the boundary less its lowest in the bulk, so negative where it's bound", "methods_and_checks": ["r²SCAN relaxations, from a learned potential's search, with the other methods as single points on those structures, scaled to their own lattices. They're at 0 K, with one guest in a small periodic cell. A guest is kept to its named sort of site, in the bulk too, though it may prefer another. In our tests on 6 cases in conducting compounds, twice the area moved the lowest segregation energy by 0.03 eV on average (3% of the mean size, and at most 0.05 eV), and the change in the work of separation by 0.02 eV on average (2% of the mean size, and at most 0.03 eV). Harder searches on other potentials found a form over 0.05 eV lower, in the bulk or at the boundary, in 1 of 20 random cases, and on the faces in 1 of 20. The wider cells were of NiAl, RuAl and TiN, the searches were in those, ZrN and TaN, and neither had a silicide or an antisite. Too few measurements could be compared to pass or fail our segregation energies in conducting compounds. Against the only one, a loosely measured free energy in NiAl, r²SCAN bound the guest too strongly, by 438% of the measured size."], "members": [{"member": "(011) twin boundary", "r²SCAN": -0.64, "PBEsol": -0.6, "RPBE": -0.59}, {"member": "(131) twin boundary", "r²SCAN": -0.67, "PBEsol": -0.67, "RPBE": -0.63}, {"member": "(113) twin boundary", "r²SCAN": -1.73, "PBEsol": -1.64, "RPBE": -1.53}], "agreement": {"margin": 0.05, "all methods": {"on_each_member's_sign": {"agree": 3, "disagree": 0}, "on_each_pair's_order": {"agree": 2, "disagree": 0, "too_close_to_tell": 1}}, "PBEsol against r²SCAN": {"on_each_member's_sign": {"agree": 3, "disagree": 0}, "on_each_pair's_order": {"agree": 2, "disagree": 0, "too_close_to_tell": 1}, "mean_difference": 0.0433, "mean_absolute_difference_as_percent_of_the_mean_size": 4.3, "mean_absolute_difference_in_changes_between_members_as_percent_of_their_mean_size": 8.3}, "RPBE against r²SCAN": {"on_each_member's_sign": {"agree": 3, "disagree": 0}, "on_each_pair's_order": {"agree": 2, "disagree": 0, "too_close_to_tell": 1}, "mean_difference": 0.0967, "mean_absolute_difference_as_percent_of_the_mean_size": 9.5, "mean_absolute_difference_in_changes_between_members_as_percent_of_their_mean_size": 14.7}}}, {"quantity": "change in the ideal work of separation, in eV for each guest, when the boundary is parted into two free faces, with the guest in its lowest form on or just under either face", "methods_and_checks": ["r²SCAN relaxations, from a learned potential's search, with the other methods as single points on those structures, scaled to their own lattices. They're at 0 K, with one guest in a small periodic cell. A guest is kept to its named sort of site, in the bulk too, though it may prefer another. In our tests on 6 cases in conducting compounds, twice the area moved the lowest segregation energy by 0.03 eV on average (3% of the mean size, and at most 0.05 eV), and the change in the work of separation by 0.02 eV on average (2% of the mean size, and at most 0.03 eV). Harder searches on other potentials found a form over 0.05 eV lower, in the bulk or at the boundary, in 1 of 20 random cases, and on the faces in 1 of 20. The wider cells were of NiAl, RuAl and TiN, the searches were in those, ZrN and TaN, and neither had a silicide or an antisite. Too few measurements could be compared to pass or fail our changes to cohesion in conducting compounds. r²SCAN had the right sign for 0 of 2 guests that mechanical tests find to strengthen NiAl's boundaries, or for 2 of 2 with the guest left where the cut finds it. No other compound was checked."], "members": [{"member": "(011) twin boundary", "note": "Relaxed again without the guest, the host of the lowest form on the faces ends in another form, 0.18 eV below the clean parted cell in r²SCAN. The guest's energies there count from that host. If it takes that form only once the guest has gone, they're too high by as much.", "r²SCAN": -2.05, "PBEsol": -2.04, "RPBE": -1.94}, {"member": "(131) twin boundary", "r²SCAN": -1.87, "PBEsol": -1.82, "RPBE": -1.72}, {"member": "(113) twin boundary", "note": "So its faces are metastable, and the value of a guest that disturbs them is unsure by up to about 0.5 eV. ", "r²SCAN": -1.36, "PBEsol": -1.47, "RPBE": -1.47}], "agreement": {"margin": 0.05, "all methods": {"on_each_member's_sign": {"agree": 3, "disagree": 0}, "on_each_pair's_order": {"agree": 3, "disagree": 0}}, "PBEsol against r²SCAN": {"on_each_member's_sign": {"agree": 3, "disagree": 0}, "on_each_pair's_order": {"agree": 3, "disagree": 0}, "mean_difference": -0.0167, "mean_absolute_difference_as_percent_of_the_mean_size": 3.2, "mean_absolute_difference_in_changes_between_members_as_percent_of_their_mean_size": 23.2}, "RPBE against r²SCAN": {"on_each_member's_sign": {"agree": 3, "disagree": 0}, "on_each_pair's_order": {"agree": 3, "disagree": 0}, "mean_difference": 0.05, "mean_absolute_difference_as_percent_of_the_mean_size": 7.0, "mean_absolute_difference_in_changes_between_members_as_percent_of_their_mean_size": 37.7}}}]}